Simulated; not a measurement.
{"formula": "WSeS", "space_group": "P-6m2", "property": "point defect", "of": {"defect": "Se vacancy"}, "method": {"name": "HSE06 supercell at one k-point, with the atoms held where r²SCAN+rVV10 left them after a search in PBEsol, and corrected for its size", "program": "VASP 6.6.1, with our DFT code for the band gap and the permittivities, and pydefect 0.10.1 for the correction", "known_error": "Seven anion vacancies' levels were 0.5 eV from measured ones on average."}, "notes": ["Charges from +2 to −2 were calculated, in a supercell of 54 atoms whose images lie 9.7 Å apart. There, at one mean-value k-point, away from Γ, VASP relaxed nine defect structures with PBEsol, and then, with r²SCAN+rVV10, the best at each charge that the defect held. A relaxation stops, often at its first step in the second functional, once it is predicted to gain under 4 meV more in the first or 8 meV in the second, and that gain is counted. One that runs out of steps may have up to 50 meV left. The size correction (after Kumagai and Oba) uses a static permittivity of 6.0 to 14.1 by axis.", "The remaining notes are on the crystal's structure and ground state.", "With spin–orbit coupling a gap in r²SCAN+rVV10 is usually too narrow, so it needn't be nearer the real one than the gap without."], "caution": "The crystal's structure or ground state is in some doubt; see the notes after the results.", "structure": {"cell": {"a": 3.232, "c": 12.826}, "sites": [["W", "1a", 0, 0, 0], ["W", "1d", "1/3", "2/3", 0.5], ["Se", "2g", 0, 0, 0.3682], ["S", "2h", "1/3", "2/3", 0.1203]], "relaxed_in": "r²SCAN+rVV10", "starting_structure": "a calculated one from the Alexandria database"}, "values": {"host_band_gap_eV": 1.18, "stable_charges": [0], "transition_levels": []}, "ground_state": {"method": "r²SCAN+rVV10", "program": "our DFT code", "energy_above_hull_meV_per_atom": 13, "magnetic_order": "none"}, "notes_on_the_results": {"notes": ["VASP then ran HSE06 on two of the defect's structures and on the perfect cell, with the atoms held. Those are the states that were stable in r²SCAN or might become so, and the hybrid hasn't tested any other charge. The valence-band top is the perfect cell's highest level, moved by r²SCAN's step from its k-point to the true top, and the gap of 1.2 eV is HSE06's by our DFT code. These values leave out spin–orbit coupling, which narrows the ground state's gap by 0.11 eV.", "The defect is neutral at every Fermi level, with no level found in the gap. No positive state was found to be stable in the gap. No negative state was found to be stable in the gap (though the crossing (0/−1) lies only 0.41 eV inside the conduction band).", "Counting from the valence-band top, the study from r²SCAN+rVV10's energies, in the same gap, has no level in the gap.", "At a charge of 0, its 3 nearest W (at first 2.52 Å away) move about 0.05 Å inwards.", "The remaining notes are on the crystal's structure and ground state.", "The crystal's relaxation began in space group P3m1 with 6 atoms in the primitive cell, and ended within 0.03 Å of the higher symmetry of space group P-6m2.", "At its size, the gap in r²SCAN+rVV10 is typically 20 to 40% too narrow, by our tests, and can be under half the real one."]}, "run_times": {"this_property": ["Our DFT code, r²SCAN single point, 2 runs (6 atoms): 5 s (98 k-points) and 6 s (432 k-points) on 4 vCPUs (AMD EPYC).", "Our DFT code, r²SCAN single point with band energies, 3 runs (6 atoms): from 6 s (243 k-points, bands at 4 k-points) to 14 s (300 k-points, bands at 124 k-points) on 4 vCPUs (AMD EPYC), summing to 28 s.", "Our DFT code, HSE06 single point with band energies (6 atoms, 243 k-points, bands at 1 k-point): 45 s on 16 vCPUs (AMD EPYC).", "Our DFT code, HSE06 single point (6 atoms, 243 k-points): 25 s on 16 vCPUs (AMD EPYC).", "Our DFT code, r²SCAN DFPT Γ-point phonons, permittivity and Born charges with their ground state (6 atoms, 300 k-points, further k-points of its own for the field's response): 20 s on 16 vCPUs (AMD EPYC).", "pydefect, finite-size charge corrections, 10 runs: 2 to 3 s each on 4 vCPUs, summing to 21 s.", "Its runs, timed or not, include those on the perfect crystal, and the semilocal search for the defect's structures."]}}